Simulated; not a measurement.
{"formula": "SrGeS2", "space_group": "Pm", "property": "infrared spectrum", "method": {"name": "r²SCAN, from the harmonic vibrations at Γ and the Born charges", "program": "dft", "known_error": "In our tests of r²SCAN on 200 measured infrared and Raman lines of 41 crystals, half of the frequencies were within 1.6% and nine in ten within 7%, soft ones worst, but no intensity was compared with a measurement."}, "notes": ["By symmetry, the optical modes are 6A′ + 3A″, seen in both Raman and infrared spectra.", "Only a few kinds of bond are examined in naming a mode's motion, so it may also stretch others.", "The lines are at their harmonic, transverse frequencies. Stability away from Γ wasn't calculated. Intensities are areas, averaged over directions and for a mole of the formula as it's written. A relative one has the largest as 100. Brackets give the direction of the field that is absorbed. Only the main shares of the kinetic energy are given."], "values": {"infrared_active_lines": 9, "strongest_line_cm-1": 125, "its_intensity_km_per_mol": 933, "total_intensity_km_per_mol": 1834, "highest_polar_longitudinal_frequency_cm-1": 380, "lines": [{"frequency_cm-1": 92, "symmetry": "A′ (⊥ b)", "relative_intensity": 2, "raman_active": true, "kinetic_energy": "Ge 40%, Sr 40%, S 21%"}, {"frequency_cm-1": 98, "symmetry": "A″ (∥ b)", "relative_intensity": 0, "raman_active": true, "kinetic_energy": "Ge 51%, Sr 40%"}, {"frequency_cm-1": 125, "symmetry": "A″ (∥ b)", "relative_intensity": 100, "raman_active": true, "kinetic_energy": "S 80%, Ge 17%", "motion": "stretches Ge–S"}, {"frequency_cm-1": 129, "symmetry": "A′ (⊥ b)", "relative_intensity": 16, "raman_active": true, "kinetic_energy": "Sr 59%, Ge 22%, S 19%"}, {"frequency_cm-1": 196, "symmetry": "A′ (⊥ b)", "relative_intensity": 6, "raman_active": true, "kinetic_energy": "S 78%"}, {"frequency_cm-1": 224, "symmetry": "A″ (∥ b)", "relative_intensity": 10, "raman_active": true, "kinetic_energy": "S 82%, Sr 17%"}, {"frequency_cm-1": 226, "symmetry": "A′ (⊥ b)", "relative_intensity": 21, "raman_active": true, "kinetic_energy": "S 75%"}, {"frequency_cm-1": 240, "symmetry": "A′ (⊥ b)", "relative_intensity": 16, "raman_active": true, "kinetic_energy": "S 80%, Ge 19%", "motion": "stretches Ge–S"}, {"frequency_cm-1": 347, "symmetry": "A′ (⊥ b)", "relative_intensity": 26, "raman_active": true, "kinetic_energy": "S 70%, Ge 30%", "motion": "stretches Ge–S"}]}, "structure": {"cell": {"a": 4.174, "b": 4.06, "c": 5.79, "beta": 106.62}, "sites": [["Sr", "1a", 0, 0, 0], ["Ge", "1b", 0.369, 0.5, 0.4667], ["S", "1a", 0.7091, 0, 0.4406], ["S", "1b", 0.4555, 0.5, 0.873]], "relaxed_in": "r²SCAN", "starting_structure": "a calculated one from the Alexandria database"}, "ground_state": {"method": "r²SCAN", "program": "dft", "energy_above_hull_meV_per_atom": 68, "magnetic_order": "none"}, "notes_on_the_results": {"notes": ["The Born charges, as means over directions and each element's atoms, are 2.54 for Sr, 2.39 for Ge and −2.46 for S. A line's dipole needn't follow from the mean Born charges, since their principal values run from 0.93 to 4.10 for Ge and from −4.65 to −1.62 for S.", "The remaining notes are on the crystal's structure and ground state.", "At its size, the gap in r²SCAN is typically 20 to 40% too narrow, by our tests, and can be under half the real one."]}, "run_times": {"this_property": ["r²SCAN DFPT Γ-point phonons, permittivity and Born charges with their ground state (4 atoms, 240 k-points, 968-point k-mesh for the density and further k-points of its own for the field's response): 38 s on 16 vCPUs (AMD EPYC)."]}}